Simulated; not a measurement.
{"formula": "NbCo4Ga3", "space_group": "R-3m", "property": "electric field gradients and quadrupole couplings", "method": {"name": "r²SCAN", "program": "dft", "known_error": "In our tests on 74 crystals, none a known magnet or with a U, 83 quadrupole couplings lay typically 10% from the measured ones, but small ones can be far off, and in four salts with nearly degenerate d orbitals Fe's Mössbauer splittings were mostly 1.6 to 3 times too large."}, "notes": ["The gradients are for atoms at rest. Vzz is the tensor's principal value of largest size. A coupling is the size of eQVzz/h, for the isotope's tabulated quadrupole moment Q (Stone, IAEA, INDC(NDS)-0833, 2021). A site's number counts its element's sites in the structure's order.", "The gradients are those of the magnetic state, whose order, uneven filling of the orbitals or slight distortion can give a site a gradient or an asymmetry that the structure's symmetry forbids. Where it makes a site's atoms differ, the largest is given. An NQR line leaves out the hyperfine field of that order, which would split it.", "The remaining notes are on the crystal's structure and ground state.", "r²SCAN puts the magnetic metals Cr, Fe and Co too low in energy beside many of their compounds, so one that has been made can seem unstable, most of all where that element is among its competing phases.", "r²SCAN can give a metal moments that are too large, or that the real one lacks, and can choose the wrong order."], "caution": "Some of these results are doubtful; see the notes after them.", "values": {"sites": {"Nb": {"Vzz_1e21_V_per_m2": 0.33, "asymmetry": 0.0, "isotope": "93Nb", "quadrupole_coupling_size_MHz": 2.58, "highest_NQR_line_MHz": 0.43}, "Co1": {"Vzz_1e21_V_per_m2": 2.15, "asymmetry": 0.0, "isotope": "59Co", "quadrupole_coupling_size_MHz": 21.8, "highest_NQR_line_MHz": 4.67}, "Co2": {"Vzz_1e21_V_per_m2": 0.61, "asymmetry": 0.0, "isotope": "59Co", "quadrupole_coupling_size_MHz": 6.15, "highest_NQR_line_MHz": 1.32}, "Ga1": {"Vzz_1e21_V_per_m2": 0.43, "asymmetry": 0.0, "Vzz_axis": "along c (towards a neighbouring Co)", "isotope": "69Ga", "quadrupole_coupling_size_MHz": 1.79, "highest_NQR_line_MHz": 0.895}, "Ga2": {"Vzz_1e21_V_per_m2": -0.18, "asymmetry": 0.0, "Vzz_axis": "along c (towards a neighbouring Co)", "isotope": "69Ga", "quadrupole_coupling_size_MHz": 0.764, "highest_NQR_line_MHz": 0.382}}}, "structure": {"cell": {"a": 4.132, "c": 20.056}, "sites": [["Nb", "3a", 0, 0, 0], ["Co", "6c", 0, 0, 0.1258], ["Co", "6c", 0, 0, 0.3761], ["Ga", "3b", 0, 0, 0.5], ["Ga", "6c", 0, 0, 0.2502]], "relaxed_in": "r²SCAN", "starting_structure": "a calculated one from the Alexandria database"}, "ground_state": {"method": "r²SCAN", "program": "dft", "energy_above_hull_meV_per_atom": 44, "magnetic_order": "ferromagnetic"}, "notes_on_the_results": {"notes": ["By Löwdin's projections, Ga1's p orbital along the axis of Vzz holds 0.80 electrons, and the two across it 0.81 each on average; Ga2's p orbital along the axis of Vzz holds 0.87 electrons, and the two across it 0.87 each on average. These counts move charge from anions to cations, so they compare only between sites with like neighbours, and to about 0.03 electron. In our tests an imbalance of under 0.2 electron followed the gradient poorly.", "At Nb, Co1 and Co2, a coarser mesh of k-points may change the gradient by up to a quarter, or by 0.04 × 10²¹ V/m² where it is small."]}, "run_times": {"this_property": ["r²SCAN single point with electric field gradients, 2 runs (8 atoms, spin-polarised): 50 s (2,048 k-points) and 85 s (4,000 k-points) on 16 vCPUs (AMD EPYC).", "r²SCAN single point (8 atoms, 864 k-points, spin-polarised): 1.9 min on 4 vCPUs (AMD EPYC).", "Together these used 44 vCPU-minutes."]}}